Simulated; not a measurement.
{"material": "amorphous Hf₀.₈Mg₀.₂O₁.₃₁N₀.₃₃ on GaN", "family": "amorphous insulators on GaN and silicon carbide", "design": {"channel": "GaN", "host": "Hf", "guest": "Mg", "share": 0.2, "nitrogen": 0.2}, "what": "one periodic stack of amorphous Hf₀.₈Mg₀.₂O₁.₃₁N₀.₃₃ and GaN(0001), with two interfaces", "formula": "Ga120Hf35Mg9H18N136O64", "method": "Quenched from the melt with the learned potential PET-MAD, and partly relaxed in r²SCAN with the channel's inner planes held. The barriers use this stack's line-up, HSE06 edges for the channel, and dielectric-dependent PBE0 edges for the vibrating glass. The channel is two mirrored halves, whose backs are capped with hydrogen and face each other across a gap.", "check_against_measurements": {"summary": "Barriers for holes were compared with 18 photoemission values from three groups, mostly of simple oxides on GaN. A change of insulator within one group's values was 0.63 eV off, against 1.03 eV for predicting no change, but among the metal oxides alone it was hardly better than predicting no change. Barriers for electrons failed the same check (1.6 eV off, no better than no change), and oxynitrides, the interface's own dipole and the other properties are unchecked.", "properties": {"barrier for holes": {"bar": "missed, with an error in a change of 0.63 eV, where 0.5 was allowed and predicting no change gives 1.03", "least_change_taken_as_resolved": "0.65 eV"}}, "failed": {"barrier for electrons": "an error in a change of 1.63 eV, against a bar of 0.50 and 1.60 for predicting no change"}}, "known_limit": "Against 12 measured cases on GaN and SiC, ten of this method's conduction edges were within about 0.8 eV, as often high as low. MgO's was about 3 eV too low, and that of an oxide of Al and Ti 1.5 eV too high. So a change in the barrier for electrons between insulators was no better than predicting none.", "caveats": ["By our own rule, a cell is partly crystallised if its cations' strongest Bragg peak is over half a perfect crystal's. Glassy ones have 0.15 to 0.4 of it, and some lie between.", "The hybrid's gaps of these glasses can miss those of real films by about 2 eV either way. Silica's is 9.9 eV against a measured 8.9 (Afanas'ev and Stesmans, 2000), and MgO's barriers on GaN are 2.3 eV for holes and 0.1 for electrons, against a measured 1.2 and 2.8 (Supardan and colleagues, 2019)."], "against_photoemission": "This very pair wasn't compared. In the check's HfO₂ on GaN, the barrier for holes is 0.31 eV above the median of 2 series of measurements (whose values span 1.3 eV). Nitrogen moves the valence edge, and this design may miss by another amount.", "quench_ps": 13.8, "partly_crystallised": false, "strongest_bragg_peak_of_the_cations": 0.27, "barriers_ev": {"electrons": 1.523, "holes": 0.146}, "r2scan_gap_at_one_k_point_ev": 1.972, "largest_force_left_ev_angstrom": 0.07, "structure_from_learned_potential": {"lattice_angstrom": [[9.567, 5.524, 0.0], [-9.567, 5.524, 0.0], [0.0, 0.0, 47.172]], "sites_fractional": [["Ga", 0.0039, 0.5026, 0.5945], ["Ga", 0.1679, 0.8346, 0.5938], ["Ga", 0.003, 0.001, 0.5933], ["Ga", 0.1676, 0.3347, 0.5961], ["Ga", 0.3407, 0.6691, 0.5947], ["Ga", 0.3365, 0.1684, 0.5932], ["Ga", 0.503, 0.5012, 0.5938], ["Ga", 0.6713, 0.8332, 0.5964], ["Ga", 0.4946, 0.9952, 0.5947], ["Ga", 0.6691, 0.3302, 0.5949], ["Ga", 0.8322, 0.6637, 0.5932], ["Ga", 0.8368, 0.165, 0.5935], ["N", 0.1717, 0.6691, 0.5815], ["N", 0.3328, 0.0, 0.5806], ["N", 0.1695, 0.17, 0.5812], ["N", 0.3341, 0.4998, 0.5816], ["N", 0.5045, 0.8352, 0.5814], ["N", 0.5044, 0.3338, 0.5808], ["N", 0.6667, 0.6671, 0.5805], ["N", 0.8357, 1.0, 0.5806], ["N", 0.6663, 0.1613, 0.5819], ["N", 0.8354, 0.496, 0.5808], ["N", 0.0019, 0.8327, 0.5806], ["N", 0.0018, 0.3337, 0.5816], ["Ga", 0.1675, 0.6669, 0.5398], ["Ga", 0.3333, 0.9998, 0.5393], ["Ga", 0.1669, 0.1675, 0.5397], ["Ga", 0.3333, 0.4999, 0.5399], ["Ga", 0.5011, 0.8336, 0.54], ["Ga", 0.501, 0.3338, 0.5395], ["Ga", 0.6666, 0.6672, 0.5396], ["Ga", 0.833, 0.9994, 0.5396], ["Ga", 0.6665, 0.1659, 0.5399], ["Ga", 0.8336, 0.4991, 0.5396], ["Ga", 0.0003, 0.8332, 0.5394], ["Ga", 0.0006, 0.3335, 0.5399], ["N", 0.0, 0.5, 0.5262], ["N", 0.1667, 0.8333, 0.5262], ["N", 0.0, 0.0, 0.5262], ["N", 0.1667, 0.3333, 0.5262], ["N", 0.3333, 0.6667, 0.5262], ["N", 0.3333, 0.1667, 0.5262], ["N", 0.5, 0.5, 0.5262], ["N", 0.6667, 0.8333, 0.5262], ["N", 0.5, 0.0, 0.5262], ["N", 0.6667, 0.3333, 0.5262], ["N", 0.8333, 0.6667, 0.5262], ["N", 0.8333, 0.1667, 0.5262], ["Ga", 0.0, 0.5, 0.4847], ["Ga", 0.1667, 0.8333, 0.4847], ["Ga", 0.0, 0.0, 0.4847], ["Ga", 0.1667, 0.3333, 0.4847], ["Ga", 0.3333, 0.6667, 0.4847], ["Ga", 0.3333, 0.1667, 0.4847], ["Ga", 0.5, 0.5, 0.4847], ["Ga", 0.6667, 0.8333, 0.4847], ["Ga", 0.5, 0.0, 0.4847], ["Ga", 0.6667, 0.3333, 0.4847], ["Ga", 0.8333, 0.6667, 0.4847], ["Ga", 0.8333, 0.1667, 0.4847], ["N", 0.1667, 0.6667, 0.4711], ["N", 0.3333, 1.0, 0.4711], ["N", 0.1667, 0.1667, 0.4711], ["N", 0.3333, 0.5, 0.4711], ["N", 0.5, 0.8333, 0.4711], ["N", 0.5, 0.3333, 0.4711], ["N", 0.6667, 0.6667, 0.4711], ["N", 0.8333, 1.0, 0.4711], ["N", 0.6667, 0.1667, 0.4711], ["N", 0.8333, 0.5, 0.4711], ["N", 0.0, 0.8333, 0.4711], ["N", 1.0, 0.3333, 0.4711], ["Ga", 0.1667, 0.6667, 0.4296], ["Ga", 0.3333, 1.0, 0.4296], ["Ga", 0.1667, 0.1667, 0.4296], ["Ga", 0.3333, 0.5, 0.4296], ["Ga", 0.5, 0.8333, 0.4296], ["Ga", 0.5, 0.3333, 0.4296], ["Ga", 0.6667, 0.6667, 0.4296], ["Ga", 0.8333, 1.0, 0.4296], ["Ga", 0.6667, 0.1667, 0.4296], ["Ga", 0.8333, 0.5, 0.4296], ["Ga", 0.0, 0.8333, 0.4296], ["Ga", 1.0, 0.3333, 0.4296], ["N", 0.0, 0.5, 0.416], ["N", 0.1667, 0.8333, 0.416], ["N", 0.0, 0.0, 0.416], ["N", 0.1667, 0.3333, 0.416], ["N", 0.3333, 0.6667, 0.416], ["N", 0.3333, 0.1667, 0.416], ["N", 0.5, 0.5, 0.416], ["N", 0.6667, 0.8333, 0.416], ["N", 0.5, 0.0, 0.416], ["N", 0.6667, 0.3333, 0.416], ["N", 0.8333, 0.6667, 0.416], ["N", 0.8333, 0.1667, 0.416], ["Ga", 0.0, 0.5, 0.3746], ["Ga", 0.1667, 0.8333, 0.3746], ["Ga", 0.0, 0.0, 0.3746], ["Ga", 0.1667, 0.3333, 0.3746], ["Ga", 0.3333, 0.6667, 0.3746], ["Ga", 0.3333, 0.1667, 0.3746], ["Ga", 0.5, 0.5, 0.3746], ["Ga", 0.6667, 0.8333, 0.3746], ["Ga", 0.5, 0.0, 0.3746], ["Ga", 0.6667, 0.3333, 0.3746], ["Ga", 0.8333, 0.6667, 0.3746], ["Ga", 0.8333, 0.1667, 0.3746], ["N", 0.1667, 0.6667, 0.361], ["N", 0.3333, 1.0, 0.361], ["N", 0.1667, 0.1667, 0.361], ["N", 0.3333, 0.5, 0.361], ["N", 0.5, 0.8333, 0.361], ["N", 0.5, 0.3333, 0.361], ["N", 0.6667, 0.6667, 0.361], ["N", 0.8333, 1.0, 0.361], ["N", 0.6667, 0.1667, 0.361], ["N", 0.8333, 0.5, 0.361], ["N", 0.0, 0.8333, 0.361], ["N", 1.0, 0.3333, 0.361], ["H", 0.3333, 1.0, 0.3394], ["H", 0.1667, 0.1667, 0.3394], ["H", 0.3333, 0.5, 0.3394], ["H", 0.5, 0.8333, 0.3394], ["H", 0.6667, 0.6667, 0.3394], ["H", 0.6667, 0.1667, 0.3394], ["H", 0.8333, 0.5, 0.3394], ["H", 0.0, 0.8333, 0.3394], ["H", 1.0, 0.3333, 0.3394], ["Ga", 0.9954, 0.4971, 0.9989], ["Ga", 0.1624, 0.8314, 0.0002], ["Ga", 0.9996, 0.0033, 0.0004], ["Ga", 0.1642, 0.3329, 0.999], ["Ga", 0.3314, 0.6658, 0.0077], ["Ga", 0.3305, 0.168, 0.0004], ["Ga", 0.4996, 0.5045, 0.9962], ["Ga", 0.6676, 0.8365, 0.0019], ["Ga", 0.4957, 0.0019, 0.0007], ["Ga", 0.6632, 0.3347, 0.9979], ["Ga", 0.83, 0.6689, 0.0008], ["Ga", 0.8305, 0.1673, 0.9995], ["N", 0.1635, 0.6661, 0.0137], ["N", 0.3286, 0.9983, 0.0135], ["N", 0.1657, 0.1677, 0.0143], ["N", 0.3331, 0.4996, 0.0133], ["N", 0.4978, 0.8359, 0.0142], ["N", 0.4986, 0.3369, 0.0126], ["N", 0.6627, 0.6673, 0.0136], ["N", 0.8335, 0.0025, 0.0142], ["N", 0.662, 0.1687, 0.013], ["N", 0.8289, 0.5, 0.013], ["N", 0.9989, 0.8342, 0.0136], ["N", 0.9974, 0.333, 0.014], ["Ga", 0.1641, 0.6662, 0.0559], ["Ga", 0.3327, 0.0001, 0.0551], ["Ga", 0.1666, 0.1668, 0.0552], ["Ga", 0.3336, 0.4972, 0.0554], ["Ga", 0.5014, 0.8353, 0.0562], ["Ga", 0.5007, 0.3343, 0.0542], ["Ga", 0.6657, 0.6657, 0.0549], ["Ga", 0.8344, 0.0013, 0.0553], ["Ga", 0.6669, 0.1681, 0.0547], ["Ga", 0.8323, 0.4993, 0.0546], ["Ga", 0.9996, 0.8337, 0.0551], ["Ga", 0.9999, 0.3332, 0.0548], ["N", 0.0, 0.5, 0.0686], ["N", 0.1667, 0.8333, 0.0686], ["N", 0.0, 0.0, 0.0686], ["N", 0.1667, 0.3333, 0.0686], ["N", 0.3333, 0.6667, 0.0686], ["N", 0.3333, 0.1667, 0.0686], ["N", 0.5, 0.5, 0.0686], ["N", 0.6667, 0.8333, 0.0686], ["N", 0.5, 0.0, 0.0686], ["N", 0.6667, 0.3333, 0.0686], ["N", 0.8333, 0.6667, 0.0686], ["N", 0.8333, 0.1667, 0.0686], ["Ga", 0.0, 0.5, 0.1101], ["Ga", 0.1667, 0.8333, 0.1101], ["Ga", 0.0, 0.0, 0.1101], ["Ga", 0.1667, 0.3333, 0.1101], ["Ga", 0.3333, 0.6667, 0.1101], ["Ga", 0.3333, 0.1667, 0.1101], ["Ga", 0.5, 0.5, 0.1101], ["Ga", 0.6667, 0.8333, 0.1101], ["Ga", 0.5, 0.0, 0.1101], ["Ga", 0.6667, 0.3333, 0.1101], ["Ga", 0.8333, 0.6667, 0.1101], ["Ga", 0.8333, 0.1667, 0.1101], ["N", 0.1667, 0.6667, 0.1237], ["N", 0.3333, 1.0, 0.1237], ["N", 0.1667, 0.1667, 0.1237], ["N", 0.3333, 0.5, 0.1237], ["N", 0.5, 0.8333, 0.1237], ["N", 0.5, 0.3333, 0.1237], ["N", 0.6667, 0.6667, 0.1237], ["N", 0.8333, 1.0, 0.1237], ["N", 0.6667, 0.1667, 0.1237], ["N", 0.8333, 0.5, 0.1237], ["N", 0.0, 0.8333, 0.1237], ["N", 1.0, 0.3333, 0.1237], ["Ga", 0.1667, 0.6667, 0.1652], ["Ga", 0.3333, 1.0, 0.1652], ["Ga", 0.1667, 0.1667, 0.1652], ["Ga", 0.3333, 0.5, 0.1652], ["Ga", 0.5, 0.8333, 0.1652], ["Ga", 0.5, 0.3333, 0.1652], ["Ga", 0.6667, 0.6667, 0.1652], ["Ga", 0.8333, 1.0, 0.1652], ["Ga", 0.6667, 0.1667, 0.1652], ["Ga", 0.8333, 0.5, 0.1652], ["Ga", 0.0, 0.8333, 0.1652], ["Ga", 1.0, 0.3333, 0.1652], ["N", 0.0, 0.5, 0.1787], ["N", 0.1667, 0.8333, 0.1787], ["N", 0.0, 0.0, 0.1787], ["N", 0.1667, 0.3333, 0.1787], ["N", 0.3333, 0.6667, 0.1787], ["N", 0.3333, 0.1667, 0.1787], ["N", 0.5, 0.5, 0.1787], ["N", 0.6667, 0.8333, 0.1787], ["N", 0.5, 0.0, 0.1787], ["N", 0.6667, 0.3333, 0.1787], ["N", 0.8333, 0.6667, 0.1787], ["N", 0.8333, 0.1667, 0.1787], ["Ga", 0.0, 0.5, 0.2202], ["Ga", 0.1667, 0.8333, 0.2202], ["Ga", 0.0, 0.0, 0.2202], ["Ga", 0.1667, 0.3333, 0.2202], ["Ga", 0.3333, 0.6667, 0.2202], ["Ga", 0.3333, 0.1667, 0.2202], ["Ga", 0.5, 0.5, 0.2202], ["Ga", 0.6667, 0.8333, 0.2202], ["Ga", 0.5, 0.0, 0.2202], ["Ga", 0.6667, 0.3333, 0.2202], ["Ga", 0.8333, 0.6667, 0.2202], ["Ga", 0.8333, 0.1667, 0.2202], ["N", 0.1667, 0.6667, 0.2338], ["N", 0.3333, 1.0, 0.2338], ["N", 0.1667, 0.1667, 0.2338], ["N", 0.3333, 0.5, 0.2338], ["N", 0.5, 0.8333, 0.2338], ["N", 0.5, 0.3333, 0.2338], ["N", 0.6667, 0.6667, 0.2338], ["N", 0.8333, 1.0, 0.2338], ["N", 0.6667, 0.1667, 0.2338], ["N", 0.8333, 0.5, 0.2338], ["N", 0.0, 0.8333, 0.2338], ["N", 1.0, 0.3333, 0.2338], ["H", 0.3333, 1.0, 0.2554], ["H", 0.1667, 0.1667, 0.2554], ["H", 0.3333, 0.5, 0.2554], ["H", 0.5, 0.8333, 0.2554], ["H", 0.6667, 0.6667, 0.2554], ["H", 0.6667, 0.1667, 0.2554], ["H", 0.8333, 0.5, 0.2554], ["H", 0.0, 0.8333, 0.2554], ["H", 1.0, 0.3333, 0.2554], ["O", 0.4228, 0.8784, 0.7907], ["Mg", 0.8289, 0.5139, 0.9442], ["O", 0.8098, 0.5494, 0.6836], ["O", 0.3571, 0.7272, 0.6864], ["Hf", 0.907, 0.2072, 0.8784], ["Hf", 0.4787, 0.4728, 0.7162], ["O", 0.6664, 0.4957, 0.7327], ["N", 0.3006, 0.4239, 0.6914], ["O", 0.2165, 0.6828, 0.7424], ["O", 0.0426, 0.5129, 0.6336], ["O", 0.866, 0.1637, 0.7428], ["Hf", 0.0926, 0.5338, 0.8713], ["O", 0.9448, 0.6615, 0.9117], ["Hf", 0.8908, 0.0318, 0.7729], ["Hf", 0.6565, 0.6608, 0.8156], ["N", 0.9172, 0.1992, 0.7982], ["O", 0.6718, 0.3149, 0.6342], ["O", 0.0111, 0.9983, 0.9609], ["Mg", 0.4195, 0.7805, 0.8246], ["N", 0.3331, 0.1633, 0.96], ["Hf", 0.5724, 0.0844, 0.8683], ["O", 0.631, 0.5077, 0.7897], ["N", 0.1447, 0.9816, 0.9141], ["O", 0.0964, 0.5277, 0.6849], ["O", 0.2078, 0.8558, 0.6871], ["Hf", 0.9951, 0.3491, 0.7654], ["O", 0.7941, 0.8267, 0.9129], ["Hf", 0.1553, 0.1665, 0.935], ["Hf", 0.9924, 0.3462, 0.662], ["Hf", 0.1193, 0.2736, 0.8188], ["Hf", 0.6798, 0.0681, 0.7231], ["O", 0.4852, 0.941, 0.737], ["O", 0.8961, 0.8577, 0.6816], ["N", 0.8108, 0.1605, 0.9597], ["O", 0.8818, 0.4356, 0.7767], ["N", 0.1533, 0.3172, 0.9598], ["O", 0.0154, 0.186, 0.9119], ["Hf", 0.2029, 0.6883, 0.6564], ["Hf", 0.4899, 0.7876, 0.7628], ["Hf", 0.2462, 0.0693, 0.8749], ["N", 0.8793, 0.0342, 0.8575], ["N", 0.759, 0.2417, 0.8574], ["O", 0.0733, 0.0738, 0.7987], ["Hf", 0.6779, 0.3778, 0.7679], ["Mg", 0.9179, 0.6925, 0.8694], ["Hf", 0.2531, 0.1601, 0.7704], ["N", 0.5488, 0.8973, 0.8567], ["O", 0.0675, 0.0973, 0.7456], ["O", 0.213, 0.6451, 0.9069], ["O", 0.3418, 0.2501, 0.9063], ["O", 0.6124, 0.6684, 0.6943], ["N", 0.6833, 0.8472, 0.6357], ["O", 0.2526, 0.9858, 0.7558], ["O", 0.0865, 0.883, 0.8569], ["Hf", 0.251, 0.563, 0.7146], ["Mg", 0.4414, 0.0318, 0.7682], ["N", 0.0504, 0.3603, 0.8492], ["O", 0.5181, 0.7086, 0.8006], ["Hf", 0.5474, 0.7753, 0.6681], ["O", 0.4269, 0.6097, 0.7383], ["O", 0.2781, 0.6764, 0.8537], ["O", 0.8459, 0.1709, 0.6348], ["O", 0.1605, 0.1511, 0.8513], ["Mg", 0.9802, 0.8137, 0.6478], ["Hf", 0.1715, 0.8239, 0.7296], ["O", 0.5002, 0.4843, 0.633], ["Hf", 0.4932, 0.3221, 0.8218], ["Mg", 0.6781, 0.4935, 0.65], ["Hf", 0.9873, 0.3221, 0.9424], ["Hf", 0.6542, 0.1401, 0.6548], ["O", 0.9732, 0.7488, 0.7324], ["O", 0.2422, 0.1448, 0.6833], ["O", 0.438, 0.1561, 0.851], ["O", 0.9475, 0.548, 0.8485], ["O", 0.4839, 0.9915, 0.96], ["O", 0.656, 0.3492, 0.9565], ["Hf", 0.3289, 0.0383, 0.6636], ["Hf", 0.9638, 0.9425, 0.8351], ["O", 0.8269, 0.8565, 0.7987], ["Mg", 0.6766, 0.3506, 0.7005], ["O", 0.8067, 0.2843, 0.6822], ["O", 0.3576, 0.6909, 0.6343], ["O", 0.3326, 0.2966, 0.7382], ["O", 0.1612, 0.4242, 0.7902], ["Hf", 0.9533, 0.8343, 0.9326], ["O", 0.6924, 0.9113, 0.7524], ["N", 0.6739, 0.9801, 0.6831], ["O", 0.3127, 0.2951, 0.8042], ["O", 0.5223, 0.3844, 0.6824], ["O", 0.11, 0.3735, 0.7301], ["O", 0.8328, 0.6511, 0.6309], ["O", 0.9693, 0.3946, 0.9029], ["O", 0.5372, 0.4923, 0.8411], ["Hf", 0.15, 0.2248, 0.7108], ["O", 0.1681, 0.8366, 0.6349], ["O", 0.8334, 0.6809, 0.9614], ["O", 0.1705, 0.338, 0.636], ["N", 0.9876, 0.4935, 0.9598], ["O", 0.4705, 0.0035, 0.6346], ["O", 0.9975, 0.1822, 0.6817], ["Hf", 0.3407, 0.3378, 0.656], ["O", 0.9969, 0.9885, 0.6322], ["Hf", 0.3118, 0.9906, 0.9378], ["Hf", 0.8081, 0.6862, 0.7071], ["Hf", 0.4814, 0.339, 0.9399], ["Mg", 0.6156, 0.6974, 0.9377], ["O", 0.1657, 0.8232, 0.9594], ["Hf", 0.3904, 0.7903, 0.8888], ["Mg", 0.1003, 0.6538, 0.9355], ["O", 0.7124, 0.0662, 0.9004], ["O", 0.6755, 0.3214, 0.8111], ["O", 0.5409, 0.7834, 0.9103], ["O", 0.3358, 0.1712, 0.6327], ["O", 0.5122, 0.1298, 0.6835], ["O", 0.6583, 0.8494, 0.9632], ["Hf", 0.7153, 0.8699, 0.876], ["Hf", 0.8642, 0.3575, 0.8253], ["N", 0.7823, 0.7553, 0.8519], ["Hf", 0.653, 0.9991, 0.9409], ["Hf", 0.856, 0.9928, 0.659], ["O", 0.4661, 0.2141, 0.7792], ["N", 0.4017, 0.9808, 0.8989], ["O", 0.6587, 0.2379, 0.7364], ["N", 0.5005, 0.51, 0.9561]]}, "structure_after_r2scan": {"lattice_angstrom": [[9.567, 5.524, 0.0], [-9.567, 5.524, 0.0], [0.0, 0.0, 47.172]], "sites_fractional": [["Ga", 0.0037, 0.503, 0.5944], ["Ga", 0.1672, 0.8349, 0.5941], ["Ga", 0.0022, 0.001, 0.5937], ["Ga", 0.1673, 0.3348, 0.5962], ["Ga", 0.3396, 0.6693, 0.5949], ["Ga", 0.3361, 0.1687, 0.5935], ["Ga", 0.5025, 0.5017, 0.5939], ["Ga", 0.6705, 0.834, 0.5969], ["Ga", 0.4944, 0.9954, 0.5951], ["Ga", 0.6685, 0.3309, 0.5949], ["Ga", 0.8319, 0.6645, 0.5933], ["Ga", 0.836, 0.1654, 0.5937], ["N", 0.1714, 0.67, 0.5814], ["N", 0.3326, 0.0004, 0.5808], ["N", 0.169, 0.1699, 0.5813], ["N", 0.3335, 0.5003, 0.5816], ["N", 0.5036, 0.8354, 0.5814], ["N", 0.5038, 0.3341, 0.5808], ["N", 0.6664, 0.6679, 0.5806], ["N", 0.8356, 0.0006, 0.5807], ["N", 0.6657, 0.1619, 0.5819], ["N", 0.8352, 0.4967, 0.5808], ["N", 0.0017, 0.8333, 0.5806], ["N", 0.0017, 0.3342, 0.5815], ["Ga", 0.1676, 0.6673, 0.5399], ["Ga", 0.3333, 1.0, 0.5395], ["Ga", 0.1668, 0.1675, 0.5399], ["Ga", 0.3331, 0.5, 0.5401], ["Ga", 0.5011, 0.8338, 0.5402], ["Ga", 0.5009, 0.3338, 0.5397], ["Ga", 0.6665, 0.6674, 0.5397], ["Ga", 0.833, 0.9994, 0.5398], ["Ga", 0.6663, 0.1659, 0.5401], ["Ga", 0.8335, 0.4993, 0.5397], ["Ga", 0.0002, 0.8333, 0.5395], ["Ga", 0.0006, 0.3335, 0.54], ["N", 0.0, 0.5, 0.5262], ["N", 0.1667, 0.8333, 0.5262], ["N", 0.0, 0.0, 0.5262], ["N", 0.1667, 0.3333, 0.5262], ["N", 0.3333, 0.6667, 0.5262], ["N", 0.3333, 0.1667, 0.5262], ["N", 0.5, 0.5, 0.5262], ["N", 0.6667, 0.8333, 0.5262], ["N", 0.5, 0.0, 0.5262], ["N", 0.6667, 0.3333, 0.5262], ["N", 0.8333, 0.6667, 0.5262], ["N", 0.8333, 0.1667, 0.5262], ["Ga", 0.0, 0.5, 0.4847], ["Ga", 0.1667, 0.8333, 0.4847], ["Ga", 0.0, 0.0, 0.4847], ["Ga", 0.1667, 0.3333, 0.4847], ["Ga", 0.3333, 0.6667, 0.4847], ["Ga", 0.3333, 0.1667, 0.4847], ["Ga", 0.5, 0.5, 0.4847], ["Ga", 0.6667, 0.8333, 0.4847], ["Ga", 0.5, 0.0, 0.4847], ["Ga", 0.6667, 0.3333, 0.4847], ["Ga", 0.8333, 0.6667, 0.4847], ["Ga", 0.8333, 0.1667, 0.4847], ["N", 0.1667, 0.6667, 0.4711], ["N", 0.3333, 1.0, 0.4711], ["N", 0.1667, 0.1667, 0.4711], ["N", 0.3333, 0.5, 0.4711], ["N", 0.5, 0.8333, 0.4711], ["N", 0.5, 0.3333, 0.4711], ["N", 0.6667, 0.6667, 0.4711], ["N", 0.8333, 1.0, 0.4711], ["N", 0.6667, 0.1667, 0.4711], ["N", 0.8333, 0.5, 0.4711], ["N", 0.0, 0.8333, 0.4711], ["N", 1.0, 0.3333, 0.4711], ["Ga", 0.1667, 0.6667, 0.4296], ["Ga", 0.3333, 1.0, 0.4296], ["Ga", 0.1667, 0.1667, 0.4296], ["Ga", 0.3333, 0.5, 0.4296], ["Ga", 0.5, 0.8333, 0.4296], ["Ga", 0.5, 0.3333, 0.4296], ["Ga", 0.6667, 0.6667, 0.4296], ["Ga", 0.8333, 1.0, 0.4296], ["Ga", 0.6667, 0.1667, 0.4296], ["Ga", 0.8333, 0.5, 0.4296], ["Ga", 0.0, 0.8333, 0.4296], ["Ga", 1.0, 0.3333, 0.4296], ["N", 0.0, 0.5, 0.416], ["N", 0.1667, 0.8333, 0.416], ["N", 0.0, 0.0, 0.416], ["N", 0.1667, 0.3333, 0.416], ["N", 0.3333, 0.6667, 0.416], ["N", 0.3333, 0.1667, 0.416], ["N", 0.5, 0.5, 0.416], ["N", 0.6667, 0.8333, 0.416], ["N", 0.5, 0.0, 0.416], ["N", 0.6667, 0.3333, 0.416], ["N", 0.8333, 0.6667, 0.416], ["N", 0.8333, 0.1667, 0.416], ["Ga", 0.0, 0.5, 0.3746], ["Ga", 0.1667, 0.8333, 0.3746], ["Ga", 0.0, 0.0, 0.3746], ["Ga", 0.1667, 0.3333, 0.3746], ["Ga", 0.3333, 0.6667, 0.3746], ["Ga", 0.3333, 0.1667, 0.3746], ["Ga", 0.5, 0.5, 0.3746], ["Ga", 0.6667, 0.8333, 0.3746], ["Ga", 0.5, 0.0, 0.3746], ["Ga", 0.6667, 0.3333, 0.3746], ["Ga", 0.8333, 0.6667, 0.3746], ["Ga", 0.8333, 0.1667, 0.3746], ["N", 0.1667, 0.6667, 0.361], ["N", 0.3333, 1.0, 0.361], ["N", 0.1667, 0.1667, 0.361], ["N", 0.3333, 0.5, 0.361], ["N", 0.5, 0.8333, 0.361], ["N", 0.5, 0.3333, 0.361], ["N", 0.6667, 0.6667, 0.361], ["N", 0.8333, 1.0, 0.361], ["N", 0.6667, 0.1667, 0.361], ["N", 0.8333, 0.5, 0.361], ["N", 0.0, 0.8333, 0.361], ["N", 1.0, 0.3333, 0.361], ["H", 0.3333, 1.0, 0.3394], ["H", 0.1667, 0.1667, 0.3394], ["H", 0.3333, 0.5, 0.3394], ["H", 0.5, 0.8333, 0.3394], ["H", 0.6667, 0.6667, 0.3394], ["H", 0.6667, 0.1667, 0.3394], ["H", 0.8333, 0.5, 0.3394], ["H", 0.0, 0.8333, 0.3394], ["H", 1.0, 0.3333, 0.3394], ["Ga", 0.996, 0.495, 0.999], ["Ga", 0.1637, 0.83, 0.0002], ["Ga", 0.0013, 0.0018, 0.0003], ["Ga", 0.1649, 0.3308, 0.9989], ["Ga", 0.3325, 0.6648, 0.0075], ["Ga", 0.3323, 0.1669, 1.0], ["Ga", 0.5007, 0.5023, 0.9963], ["Ga", 0.6685, 0.8351, 0.0018], ["Ga", 0.4973, 0.0005, 0.0007], ["Ga", 0.6642, 0.3332, 0.9978], ["Ga", 0.8312, 0.6677, 0.0008], ["Ga", 0.8301, 0.1647, 0.9992], ["N", 0.1644, 0.6648, 0.0138], ["N", 0.3298, 0.997, 0.0135], ["N", 0.1672, 0.1661, 0.0142], ["N", 0.334, 0.4984, 0.0133], ["N", 0.4991, 0.8346, 0.0144], ["N", 0.5001, 0.3354, 0.0127], ["N", 0.664, 0.6663, 0.0136], ["N", 0.8349, 0.0009, 0.0141], ["N", 0.6629, 0.1675, 0.0132], ["N", 0.8296, 0.4987, 0.0131], ["N", 0.0003, 0.833, 0.0136], ["N", 0.9977, 0.3307, 0.014], ["Ga", 0.1642, 0.6661, 0.0557], ["Ga", 0.3328, 0.0002, 0.0549], ["Ga", 0.1668, 0.1666, 0.0549], ["Ga", 0.3336, 0.4971, 0.0552], ["Ga", 0.5014, 0.8352, 0.0561], ["Ga", 0.5007, 0.3341, 0.0541], ["Ga", 0.6658, 0.6656, 0.0548], ["Ga", 0.8346, 0.0012, 0.0551], ["Ga", 0.667, 0.1682, 0.0546], ["Ga", 0.8321, 0.4991, 0.0545], ["Ga", 0.9998, 0.8336, 0.055], ["Ga", 0.9997, 0.3327, 0.0546], ["N", 0.0, 0.5, 0.0686], ["N", 0.1667, 0.8333, 0.0686], ["N", 0.0, 0.0, 0.0686], ["N", 0.1667, 0.3333, 0.0686], ["N", 0.3333, 0.6667, 0.0686], ["N", 0.3333, 0.1667, 0.0686], ["N", 0.5, 0.5, 0.0686], ["N", 0.6667, 0.8333, 0.0686], ["N", 0.5, 0.0, 0.0686], ["N", 0.6667, 0.3333, 0.0686], ["N", 0.8333, 0.6667, 0.0686], ["N", 0.8333, 0.1667, 0.0686], ["Ga", 0.0, 0.5, 0.1101], ["Ga", 0.1667, 0.8333, 0.1101], ["Ga", 0.0, 0.0, 0.1101], ["Ga", 0.1667, 0.3333, 0.1101], ["Ga", 0.3333, 0.6667, 0.1101], ["Ga", 0.3333, 0.1667, 0.1101], ["Ga", 0.5, 0.5, 0.1101], ["Ga", 0.6667, 0.8333, 0.1101], ["Ga", 0.5, 0.0, 0.1101], ["Ga", 0.6667, 0.3333, 0.1101], ["Ga", 0.8333, 0.6667, 0.1101], ["Ga", 0.8333, 0.1667, 0.1101], ["N", 0.1667, 0.6667, 0.1237], ["N", 0.3333, 1.0, 0.1237], ["N", 0.1667, 0.1667, 0.1237], ["N", 0.3333, 0.5, 0.1237], ["N", 0.5, 0.8333, 0.1237], ["N", 0.5, 0.3333, 0.1237], ["N", 0.6667, 0.6667, 0.1237], ["N", 0.8333, 1.0, 0.1237], ["N", 0.6667, 0.1667, 0.1237], ["N", 0.8333, 0.5, 0.1237], ["N", 0.0, 0.8333, 0.1237], ["N", 1.0, 0.3333, 0.1237], ["Ga", 0.1667, 0.6667, 0.1652], ["Ga", 0.3333, 1.0, 0.1652], ["Ga", 0.1667, 0.1667, 0.1652], ["Ga", 0.3333, 0.5, 0.1652], ["Ga", 0.5, 0.8333, 0.1652], ["Ga", 0.5, 0.3333, 0.1652], ["Ga", 0.6667, 0.6667, 0.1652], ["Ga", 0.8333, 1.0, 0.1652], ["Ga", 0.6667, 0.1667, 0.1652], ["Ga", 0.8333, 0.5, 0.1652], ["Ga", 0.0, 0.8333, 0.1652], ["Ga", 1.0, 0.3333, 0.1652], ["N", 0.0, 0.5, 0.1787], ["N", 0.1667, 0.8333, 0.1787], ["N", 0.0, 0.0, 0.1787], ["N", 0.1667, 0.3333, 0.1787], ["N", 0.3333, 0.6667, 0.1787], ["N", 0.3333, 0.1667, 0.1787], ["N", 0.5, 0.5, 0.1787], ["N", 0.6667, 0.8333, 0.1787], ["N", 0.5, 0.0, 0.1787], ["N", 0.6667, 0.3333, 0.1787], ["N", 0.8333, 0.6667, 0.1787], ["N", 0.8333, 0.1667, 0.1787], ["Ga", 0.0, 0.5, 0.2202], ["Ga", 0.1667, 0.8333, 0.2202], ["Ga", 0.0, 0.0, 0.2202], ["Ga", 0.1667, 0.3333, 0.2202], ["Ga", 0.3333, 0.6667, 0.2202], ["Ga", 0.3333, 0.1667, 0.2202], ["Ga", 0.5, 0.5, 0.2202], ["Ga", 0.6667, 0.8333, 0.2202], ["Ga", 0.5, 0.0, 0.2202], ["Ga", 0.6667, 0.3333, 0.2202], ["Ga", 0.8333, 0.6667, 0.2202], ["Ga", 0.8333, 0.1667, 0.2202], ["N", 0.1667, 0.6667, 0.2338], ["N", 0.3333, 1.0, 0.2338], ["N", 0.1667, 0.1667, 0.2338], ["N", 0.3333, 0.5, 0.2338], ["N", 0.5, 0.8333, 0.2338], ["N", 0.5, 0.3333, 0.2338], ["N", 0.6667, 0.6667, 0.2338], ["N", 0.8333, 1.0, 0.2338], ["N", 0.6667, 0.1667, 0.2338], ["N", 0.8333, 0.5, 0.2338], ["N", 0.0, 0.8333, 0.2338], ["N", 1.0, 0.3333, 0.2338], ["H", 0.3333, 1.0, 0.2554], ["H", 0.1667, 0.1667, 0.2554], ["H", 0.3333, 0.5, 0.2554], ["H", 0.5, 0.8333, 0.2554], ["H", 0.6667, 0.6667, 0.2554], ["H", 0.6667, 0.1667, 0.2554], ["H", 0.8333, 0.5, 0.2554], ["H", 0.0, 0.8333, 0.2554], ["H", 1.0, 0.3333, 0.2554], ["O", 0.4205, 0.862, 0.7915], ["Mg", 0.8307, 0.5112, 0.9442], ["O", 0.8104, 0.5556, 0.6841], ["O", 0.3542, 0.7288, 0.6868], ["Hf", 0.9106, 0.1992, 0.8783], ["Hf", 0.4755, 0.4721, 0.7165], ["O", 0.6625, 0.4922, 0.7331], ["N", 0.2992, 0.4242, 0.6917], ["O", 0.1923, 0.6732, 0.7411], ["O", 0.0422, 0.5138, 0.6332], ["O", 0.871, 0.1589, 0.7438], ["Hf", 0.095, 0.5264, 0.8714], ["O", 0.9474, 0.6573, 0.9122], ["Hf", 0.8978, 0.0274, 0.7733], ["Hf", 0.6668, 0.6548, 0.816], ["N", 0.9212, 0.196, 0.7988], ["O", 0.6702, 0.3167, 0.634], ["O", 0.0161, 0.9948, 0.9612], ["Mg", 0.4221, 0.7666, 0.8252], ["N", 0.3398, 0.1635, 0.9598], ["Hf", 0.574, 0.0757, 0.868], ["O", 0.6377, 0.5001, 0.7904], ["N", 0.1502, 0.9783, 0.9145], ["O", 0.0965, 0.5261, 0.6845], ["O", 0.2002, 0.8555, 0.6876], ["Hf", 0.9975, 0.3465, 0.7657], ["O", 0.798, 0.822, 0.9134], ["Hf", 0.1589, 0.1639, 0.9349], ["Hf", 0.9922, 0.3465, 0.6616], ["Hf", 0.1234, 0.2699, 0.8189], ["Hf", 0.6848, 0.0659, 0.7242], ["O", 0.4949, 0.9393, 0.7393], ["O", 0.8928, 0.8592, 0.6823], ["N", 0.8086, 0.1537, 0.9596], ["O", 0.8852, 0.4325, 0.7775], ["N", 0.1532, 0.3122, 0.96], ["O", 0.016, 0.1793, 0.9127], ["Hf", 0.2006, 0.6885, 0.6566], ["Hf", 0.5022, 0.7837, 0.7641], ["Hf", 0.2507, 0.0649, 0.8746], ["N", 0.8833, 0.0263, 0.8576], ["N", 0.7622, 0.2332, 0.8577], ["O", 0.0782, 0.0709, 0.7988], ["Hf", 0.6814, 0.3705, 0.7678], ["Mg", 0.9253, 0.6876, 0.8694], ["Hf", 0.258, 0.1585, 0.7703], ["N", 0.551, 0.8888, 0.8569], ["O", 0.072, 0.0943, 0.7456], ["O", 0.2153, 0.642, 0.9073], ["O", 0.3441, 0.246, 0.906], ["O", 0.608, 0.6714, 0.6953], ["N", 0.6802, 0.8495, 0.6361], ["O", 0.2493, 0.9776, 0.757], ["O", 0.094, 0.8778, 0.8572], ["Hf", 0.2476, 0.5647, 0.715], ["Mg", 0.4331, 0.0151, 0.7702], ["N", 0.0527, 0.3531, 0.8495], ["O", 0.5277, 0.7013, 0.8015], ["Hf", 0.5444, 0.7783, 0.6686], ["O", 0.4221, 0.6092, 0.7391], ["O", 0.283, 0.6625, 0.8543], ["O", 0.844, 0.1714, 0.6345], ["O", 0.1639, 0.1454, 0.8516], ["Mg", 0.978, 0.8132, 0.649], ["Hf", 0.1569, 0.8209, 0.7299], ["O", 0.4993, 0.4857, 0.6329], ["Hf", 0.4996, 0.3166, 0.8216], ["Mg", 0.6777, 0.4953, 0.6503], ["Hf", 0.9865, 0.3165, 0.9424], ["Hf", 0.653, 0.1429, 0.6552], ["O", 0.9614, 0.7538, 0.7343], ["O", 0.2417, 0.1461, 0.6834], ["O", 0.4409, 0.1484, 0.8508], ["O", 0.9509, 0.541, 0.8486], ["O", 0.4858, 0.986, 0.9608], ["O", 0.6577, 0.3467, 0.9568], ["Hf", 0.3257, 0.0386, 0.664], ["Hf", 0.9705, 0.9376, 0.8352], ["O", 0.8344, 0.8498, 0.7991], ["Mg", 0.6783, 0.3546, 0.7007], ["O", 0.8074, 0.289, 0.6814], ["O", 0.3541, 0.691, 0.6344], ["O", 0.3327, 0.2958, 0.7383], ["O", 0.1655, 0.4187, 0.7899], ["Hf", 0.9583, 0.8312, 0.9326], ["O", 0.7024, 0.9042, 0.7528], ["N", 0.674, 0.9824, 0.6835], ["O", 0.3187, 0.2893, 0.8047], ["O", 0.5222, 0.3877, 0.6824], ["O", 0.1091, 0.373, 0.73], ["O", 0.8314, 0.6534, 0.6311], ["O", 0.9726, 0.3889, 0.903], ["O", 0.5492, 0.4859, 0.842], ["Hf", 0.1492, 0.2258, 0.7112], ["O", 0.1664, 0.8371, 0.6349], ["O", 0.8357, 0.6783, 0.9616], ["O", 0.1698, 0.3373, 0.6359], ["N", 0.9883, 0.4883, 0.96], ["O", 0.471, 0.0032, 0.6348], ["O", 0.9964, 0.1826, 0.6818], ["Hf", 0.3413, 0.3392, 0.6562], ["O", 0.9939, 0.9869, 0.6324], ["Hf", 0.3157, 0.9858, 0.9377], ["Hf", 0.8007, 0.6871, 0.7079], ["Hf", 0.4846, 0.3363, 0.939], ["Mg", 0.6225, 0.6937, 0.9381], ["O", 0.1697, 0.8194, 0.9597], ["Hf", 0.3943, 0.7798, 0.8891], ["Mg", 0.1025, 0.6495, 0.9356], ["O", 0.7172, 0.0576, 0.9001], ["O", 0.6757, 0.3056, 0.8104], ["O", 0.5435, 0.773, 0.9106], ["O", 0.335, 0.1712, 0.6329], ["O", 0.5099, 0.1323, 0.6834], ["O", 0.6568, 0.8449, 0.9634], ["Hf", 0.7199, 0.8628, 0.8761], ["Hf", 0.8663, 0.3484, 0.8253], ["N", 0.7908, 0.7506, 0.8526], ["Hf", 0.6519, 0.9929, 0.9402], ["Hf", 0.8559, 0.9942, 0.6595], ["O", 0.4691, 0.2068, 0.7783], ["N", 0.4116, 0.974, 0.9002], ["O", 0.671, 0.2405, 0.7354], ["N", 0.503, 0.5043, 0.9563]]}, "definitions": "The barrier for holes is the channel's valence edge less the insulator's, and that for electrons is the insulator's conduction edge less the channel's. By our own rule, the glass's valence edge passes over one filled level for every 20 anions, which in oxides usually puts it 0.2 to 0.7 eV under the highest, and with nitrogen can put it further. Its conduction edge passes over up to as many empty levels that are spread over fewer than ten atoms.", "run_times": ["r²SCAN and HSE06 on the channel's crystal (4 atoms): 11 s on 16 vCPUs (Intel Xeon).", "melt, quench and vibrations of the glass with PET-MAD, 6 runs (105 atoms): 2,338 to 2,415 s each on 4 vCPUs (AMD EPYC).", "r²SCAN relaxation of the glass in the DFT code, 6 runs (105 atoms): 287 to 803 s each on 16 vCPUs (Intel Xeon).", "levels of the glass in the DFT code, once with HSE06 and twice with dielectric-dependent PBE0, 6 runs (105 atoms): 894 to 1,557 s each on 16 vCPUs (Intel Xeon).", "melt and quench of the insulator on the channel with PET-MAD, 10 runs (292 atoms): 609 to 1,694 s each on 16 vCPUs (AMD EPYC, Intel Xeon).", "r²SCAN relaxation of the stack in the DFT code, 10 runs (382 atoms): 491 to 1,454 s each on 16 vCPUs (Intel Xeon)."]}